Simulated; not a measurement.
{"formula": "YRhAg2", "space_group": "I4/mmm", "property": "Bader charges", "method": {"name": "r²SCAN, with Bader's analysis of the density", "program": "our DFT code", "known_error": "In our tests on over 100 crystals, our DFT code's and VASP's mean charges of an element differed by 0.01 e in the median, and by about 0.3 e at most, in perchlorates, where our DFT code's match a calculation with all the electrons."}, "notes": ["A Bader charge is not an oxidation state: in a salt it's usually smaller, and in an alloy it also counts how the atoms share the space.", "Our own script averages the atoms' charges, and gives any maximum of the density on a bond between two like atoms of a non-metal or metalloid to those atoms.", "Electrons between the atoms, as in an electride, count as an atom's unless the density has a maximum there."], "structure": {"cell": {"a": 3.957, "c": 9.338}, "sites": [["Y", "2a", 0, 0, 0], ["Rh", "2b", 0, 0, 0.5], ["Ag", "4d", 0, 0.5, 0.25]], "relaxed_in": "r²SCAN", "starting_structure": "a calculated one from the Alexandria database"}, "values": {"mean_charges_e": {"Y": 1.65, "Rh": -0.96, "Ag": -0.35}, "mean_basin_volumes_Å3": {"Y": 14.0, "Rh": 21.3, "Ag": 18.9}}, "ground_state": {"method": "r²SCAN", "program": "our DFT code", "energy_above_hull_meV_per_atom": 23, "magnetic_order": "none"}, "run_times": {"this_property": ["Our DFT code, r²SCAN single point with Bader charges (4 atoms, 3,087 k-points): 17 s on 4 vCPUs (AMD EPYC)."]}}